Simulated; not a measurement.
{"formula": "TaV2S6", "space_group": "P-1", "property": "orbital make-up of the electronic states", "method": {"name": "r²SCAN+rVV10, with Löwdin's projections of the states", "program": "our DFT code", "known_error": "In our tests on 61 crystals, our DFT code and VASP agreed within 0.05 eV on a centre and 1 point on a share nine times in ten, but another choice of orbitals often changes a share by 10 to 60% of itself, and typically moves a centre by 0.1 eV, or by 0.3 for an early metal's d and 0.7 for a metal's p."}, "notes": ["Our DFT code projects the states on free atoms' orbitals, made orthogonal by Löwdin's method, and our own script averages over energy, so counts and shares are approximate.", "A shell's centre is the mean energy of the middle 80% of its filled states, over all its element's atoms, and its marks are the means around their 10% and 90% points. Its count includes its share of the bonds, so a formally empty shell has one too.", "Energies are from the Fermi level, and states are counted down to −17 eV. A shell may have gaps between its marks, so its centre is a mean and needn't be a level. Weight in a distant band can pull a mark far out, and the centre too.", "Densities of states are of both spins, and are converged to about 5%, except beside narrow peaks and in dips. Those at the Fermi level are averaged over about 0.1 eV, so beside a steep edge they take in its tail.", "The rest of the states lies in shells that aren't named, such as most elements' outer s, or in no orbital, as between the atoms. Most metals' empty p shells aren't projected on, so their neighbours' counts and shares take in part of that weight.", "These states are calculated without spin–orbit coupling, which would split Ta 5d.", "The remaining notes are on the crystal's structure and ground state.", "Without a U, r²SCAN+rVV10 can turn an insulating sulfide or selenide with moments into a metal, as r²SCAN did GaV₄S₈ in our tests, though most such metals had no gap in HSE06 either.", "r²SCAN+rVV10 can give a metal moments that are too large, or that the real one lacks, and can choose the wrong order."], "caution": "The crystal's structure or ground state is in some doubt; see the notes after the results.", "structure": {"cell": {"a": 6.708, "b": 7.085, "c": 7.888, "alpha": 72.43, "beta": 77.63, "gamma": 89.99}, "sites": [["Ta", "2i", 0.2433, 0.471, 0.0219], ["V", "2i", 0.1079, 0.8513, 0.6406], ["V", "2i", 0.4293, 0.1522, 0.35], ["S", "2i", 0.0103, 0.7521, 0.9894], ["S", "2i", 0.1647, 0.3992, 0.34], ["S", "2i", 0.1666, 0.926, 0.3361], ["S", "2i", 0.3317, 0.5938, 0.6737], ["S", "2i", 0.3348, 0.0866, 0.664], ["S", "2i", 0.495, 0.7517, 0.9908]], "relaxed_in": "r²SCAN+rVV10", "starting_structure": "a calculated one from the Alexandria database"}, "values": {"filled_shells": {"Ta 5d": {"electrons_per_atom": 3.6, "centre_eV": null, "lower_mark_eV": null, "upper_mark_eV": -1.9}, "V 3d": {"electrons_per_atom": 3.7, "centre_eV": -2.68, "lower_mark_eV": -6.4, "upper_mark_eV": -0.5}, "S 3p": {"electrons_per_atom": 4.5, "centre_eV": -3.45, "lower_mark_eV": -5.4, "upper_mark_eV": -1.5}}, "states_at_the_fermi_level_per_eV_per_atom": 0.14, "mean_states_per_eV_per_atom_in_ranges_from_the_fermi_level": {"−1.5 to 0 eV": 0.36, "−0.3 to 0 eV": 0.17, "0 to 0.3 eV": 0.28, "0 to 1.5 eV": 0.52}, "shares_at_the_fermi_level_percent": {"V 3d": 42, "S 3p": 30, "Ta 5d": 25, "the rest": 4}, "states_at_the_fermi_level_per_eV_per_atom_of_its_element": {"Ta 5d": 0.31, "V 3d": 0.26, "S 3p": 0.063}}, "ground_state": {"method": "r²SCAN+rVV10", "program": "our DFT code", "energy_above_hull_meV_per_atom": 13, "magnetic_order": "ferromagnetic", "kind_of_order_is_decided_in_this_method": false}, "notes_on_the_results": {"notes": ["Part of Ta 5d lies far down, among the s bands, which pull its lower mark down to −11.2 eV, and can pull its centre too, which comes out at −4.61 eV, so neither is given as a value.", "Within 1.5 eV of the Fermi level the density of states, per eV and atom and averaged over about 0.1 eV, is highest (0.89) at +0.80 eV. Within 1.5 eV of the Fermi level it is lowest (0.14) at the Fermi level.", "The remaining notes are on the crystal's structure and ground state.", "The crystal's relaxation began in space group C2/m with 9 atoms in the primitive cell, and didn't keep that symmetry.", "The magnetic order is undecided, since an order that lay near or below parallel spins in rougher runs has no final run on this structure."]}, "run_times": {"this_property": ["Our DFT code, r²SCAN+rVV10 single point with density of states (36 atoms, 80 k-points, 504-point k-mesh for the density of states, spin-polarised): 10 min on 16 vCPUs (AMD EPYC)."]}}